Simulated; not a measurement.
{"formula": "Mg2CdZnSe4", "space_group": "I-42m", "property": "surface energy and band edges", "of": {"face": "(1 1 0)", "terminations": ["Se, with 2 Mg at 0.12 Å beneath it as cut", "CdZnSe2, with Se at 1.97 Å beneath it as cut"]}, "method": {"name": "r²SCAN+rVV10 on a slab, with HSE06 for the band edges that are marked so", "program": "dft", "known_error": "In our tests on ten faces, ionisation energies were on average 0.4 eV off in HSE06 and 0.8 in r²SCAN, and up to 1.1 and 1.7 too low (MgO), and seven faces' affinities 0.3 and 0.4 eV off on average, and up to 0.9 and 1.2; the surface energy is untested."}, "notes": ["The cut breaks 4.1 Mg–Se (2.56 Å), 2.0 Cd–Se (2.65 Å) and 2.0 Zn–Se (2.45 Å) bonds per nm², for the two new faces together.", "The slab's two sides differ, so its energy and stress are their means, and any pair of numbers is in the order of the terminations.", "The slab is bare and stoichiometric. A learned potential (PET-OMat) chose its cut and starting positions, from which r²SCAN+rVV10 relaxed it, with its middle held. A reconstruction may have been missed.", "The remaining notes are on the crystal's structure and ground state.", "The gap in r²SCAN+rVV10 is typically 20 to 30% too narrow, by our tests."], "values": {"mean_surface_energy_J_per_m2": 0.57, "ionisation_energy_eV": [6.12, 6.5], "electron_affinity_eV": [3.88, 4.27], "ionisation_energy_hse06_eV": [6.44, 6.8], "electron_affinity_hse06_eV": [3.72, 4.08], "mean_tensile_surface_stress_averaged_over_directions_N_per_m": 0.2, "outer_atoms_move_out_from_slab_middle_A": [{"Se": 0.15}, {"Cd": -0.47, "Zn": -0.52, "Se": 0.16}]}, "structure": {"cell": {"a": 5.918, "c": 11.706}, "sites": [["Mg", "4d", 0, 0.5, 0.25], ["Cd", "2a", 0, 0, 0], ["Zn", "2b", 0, 0, 0.5], ["Se", "8i", 0.2359, 0.2359, 0.3755]], "relaxed_in": "r²SCAN+rVV10", "starting_structure": "a calculated one from the Alexandria database", "slab": {"atoms": 40, "thickness_A": 20.9, "surface_cell": {"a": 7.2, "b": 7.19, "gamma": 108.9}}}, "ground_state": {"method": "r²SCAN+rVV10", "program": "dft", "energy_above_hull_meV_per_atom": 20, "magnetic_order": "none"}, "run_times": {"this_property": ["The learned potential PET-OMat, first guess at the structure, which DFT may not use (8 atoms): 9 s on 4 vCPUs (AMD EPYC).", "The learned potential PET-OMat, screening and relaxations of candidate slabs, 3 runs (at most 128 atoms): from 48 s (1 face) to 6.7 min (13 faces) on 16 vCPUs, summing to 8.3 min.", "r²SCAN+rVV10 single point, 5 runs (cell with vacuum): from 18 s (40 atoms, 3 k-points) to 69 s (64 atoms, 8 k-points) on 16 vCPUs (Intel Xeon), summing to 3.2 min.", "r²SCAN+rVV10 single point, 8 runs: from 10 s (8 atoms, 96 k-points) to 72 s (40 atoms, 8 k-points, cell with vacuum) on 4 vCPUs, summing to 5.0 min.", "r²SCAN+rVV10 relaxation in a fixed cell, 2 runs (cell with vacuum): 32 s (24 atoms, 9 k-points, 4 steps) and 2.5 min (40 atoms, 3 k-points, 5 steps) on 4 vCPUs.", "r²SCAN+rVV10 relaxation in a fixed cell, 4 runs (cell with vacuum): from 29 s (24 atoms, 9 k-points, 6 steps) to 77 s (64 atoms, 3 k-points, 5 steps) on 16 vCPUs (Intel Xeon), summing to 3.1 min.", "r²SCAN+rVV10 single point with band energies, 3 runs (cell with vacuum): from 81 s (32 atoms, 16 k-points, bands at 28 k-points) to 4.4 min (64 atoms, 8 k-points, bands at 18 k-points) on 16 vCPUs (Intel Xeon), summing to 7.2 min.", "r²SCAN+rVV10 single point with band energies, 2 runs (8 atoms, bands at 1 k-point): 9 s (32 k-points) and 11 s (75 k-points) on 4 vCPUs (Intel Xeon).", "HSE06 single point (8 atoms, 75 k-points): 11 s on 16 vCPUs (AMD EPYC).", "HSE06 single point, 3 runs (cell with vacuum): from 26 s (24 atoms, 4 k-points) to 2.5 min (40 atoms, 3 k-points) on 16 vCPUs (Intel Xeon), summing to 4.9 min.", "Together these used 7.7 vCPU-hours.", "These runs were for 3 cuts of its faces together."]}}